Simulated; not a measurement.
{"formula": "Hf2In", "space_group": "I4/mmm", "property": "relaxed structure and formation energy", "method": {"name": "r²SCAN", "program": "dft", "known_error": "On alloys and other crystals with few anions or none in our tests, it missed measured formation enthalpies by 0.05 eV per atom and volumes by 1.5% on average. Its competing phases and elements may have used any of our builds. Put on one zero, their energies agreed within 0.13 meV per atom in nine of ten, but about one magnetic run in fifty ended in another state."}, "notes": ["A learned potential took the relaxation's first steps, and DFT finished it. No distortion of lower symmetry was looked for, except any that an order of spins or orbitals brings, so the crystal may be unstable against one.", "The values with spin–orbit coupling rest on a further run, with no atom moved. All the others leave it out.", "The hull is built from a list of measured and predicted phases of these elements, in the same method. Most of those were relaxed by a learned potential and then loosely by DFT, which in a few left the potential's cell as it was.", "In our tests the cohesive energies of 22 transition metals missed by 0.4 eV per atom on average, and a compound carries its elements' errors in proportion.", "The states at the Fermi level are averaged over about 0.1 eV.", "The formation energy is relative to hcp Hf and tetragonal In."], "structure": {"cell": {"a": 3.474, "c": 10.881}, "sites": [["Hf", "4e", 0, 0, 0.3338], ["In", "2a", 0, 0, 0]], "relaxed_in": "r²SCAN", "before_relaxation": {"source": "a calculated one from the Alexandria database", "space_group": "I4/mmm", "cell": {"a": 3.494, "c": 10.898}, "sites": [["Hf", "4e", 0, 0, 0.3333], ["In", "2a", 0, 0, 0]]}}, "values": {"formation_energy_eV_per_atom": -0.222, "energy_above_hull_meV_per_atom": 0, "cohesive_energy_eV_per_atom": 5.26, "band_gap_eV": 0.0, "states_at_fermi_level_per_eV_per_atom": 0.4, "unenhanced_sommerfeld_coefficient_mJ_per_K2_per_mol_of_atoms": 0.94, "density_g_per_cm3": 11.93, "volume_Å3_per_atom": 21.88, "magnetic_order": "none", "formation_energy_with_spin_orbit_eV_per_atom": -0.226, "band_gap_with_spin_orbit_eV": 0.0, "states_at_fermi_level_with_spin_orbit_per_eV_per_atom": 0.41, "dimensions_of_bonding": 3, "is_polar": false, "nearest_neighbours_Å": {"Hf–In": 3.05}, "neighbours": {"Hf": "4 In at 3.05 Å and 9 Hf (4 at 3.06, 4 at 3.47 and 1 at 3.62 Å)", "In": "8 Hf at 3.05 Å and 4 In at 3.47 Å"}, "lowest_mixture_of_other_formulas": [{"formula": "Hf5In3", "space_group": "P4/mmm", "share_of_atoms": 0.667, "formation_energy_eV_per_atom": -0.231, "structure_is_from": "Alexandria"}, {"formula": "Hf3In", "space_group": "I4/mmm", "share_of_atoms": 0.333, "formation_energy_eV_per_atom": -0.185, "structure_is_by_analogy": true}], "energy_above_that_mixture_meV_per_atom": -7}, "notes_on_the_results": {"notes": ["Another structure of this formula, one built by analogy with a form of Hf₂Tl, in space group I4/mmm too, with much the same sites, lies 7 meV per atom above the crystal.", "No lower state came from starting with parallel spins."]}, "run_times": {"relaxation_and_ground_state": ["The learned potential PET-MAD, first guess at the structure, which DFT may not use (3 atoms): 12 s on 4 vCPUs (AMD EPYC).", "r²SCAN single point, 4 runs (3 atoms): from 7 s (512 k-points, light settings) to 12 s (512 k-points, spin-polarised, light settings) on 4 vCPUs (Intel Xeon), summing to 35 s.", "r²SCAN relaxation (3 atoms, 576 k-points, 4 steps): 11 s on 4 vCPUs (Intel Xeon).", "r²SCAN relaxation (3 atoms, 3,200 k-points, 6 steps): 10 s on 16 vCPUs (AMD EPYC).", "r²SCAN single point with band energies (3 atoms, 800 k-points, bands at 283 k-points): 20 s on 4 vCPUs (Intel Xeon).", "r²SCAN single point with density of states (3 atoms, 3,087 k-points): 17 s on 4 vCPUs (Intel Xeon).", "r²SCAN+SOC single point with density of states (3 atoms, 3,087 k-points): 25 s on 16 vCPUs (Intel Xeon).", "Together these used 16 vCPU-minutes."]}}